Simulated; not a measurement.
{"formula": "HfTi4N4", "space_group": "I4/m", "property": "optical response and colour of a metal", "method": {"name": "r²SCAN", "program": "dft", "known_error": "In our tests on 21 metals, its reflectance near 633 nm missed the measured one by 4 percentage points in the median, but by 19 to 28 in copper, TiN and AuAl₂, and in an earlier test by 38 in VN."}, "notes": ["The spectrum is that of independent particles, without local fields or spin–orbit coupling. The free electrons' damping isn't calculated, but taken as 0.1 eV. The transitions between bands are smeared by 0.1 eV, and their lifetimes, which would smooth peaks and dips, are left out.", "A reflectance is a flat surface's at normal incidence, and the colour is that of its mirror reflection in daylight. They and ε are means over polarisations. The film is free-standing and has that mean ε, and the sunlight is AM1.5G. The sphere is far smaller than the wavelength, and a value for a range is a mean over photon energy.", "The lowest plasmon is taken as the first energy at which ε₁ rises through zero with an ε₂ under 2, or under 5 if that zero is sharp. The strongest peak of energy loss can lie far higher. Over 8 eV ε₁ often grazes zero, so the plasmon can be many eV wide, and another zero could have counted. Its energy hasn't been tested against measurement."], "values": {"unscreened_plasma_energy_of_free_electrons_eV": 4.16, "least_unscreened_plasma_energy_over_polarisations_eV": 3.99, "polarisation_of_plasmon_and_onset": "along c", "lowest_plasmon_eV": 12.48, "interband_onset_eV": null, "reflectance_percent": {"450 nm": 56, "550 nm": 68, "633 nm": 65, "650 nm": 63}, "permittivity_at_633_nm": {"ε1": -8.3, "ε2": 25}, "interband_ε2": {"0.5 eV": 63, "0.75 eV": 44, "1 eV": 33, "1.25 eV": 33, "1.5 eV": 33, "2 eV": 25, "3 eV": 7.7, "5 eV": 5.8}, "plasmonic_quality_−ε1/ε2_at_633_nm": 0.33, "colour_CIELAB": {"L*": 85, "a*": -4, "b*": 10, "C*": 10}, "sunlight_absorbed_by_an_opaque_piece_percent": 36, "daylight_through_a_10_nm_film_percent": 24, "width_of_hyperbolic_range_eV": 0.0, "absorption_of_a_small_sphere_in_water_um2_per_um3": {"400 to 700 nm": 22, "700 to 1350 nm": 4.5}, "mean_interband_ε2_from_800_to_2500_nm": 39}, "structure": {"cell": {"a": 6.834, "c": 4.221}, "sites": [["Hf", "2a", 0, 0, 0], ["Ti", "8h", 0.1849, 0.3932, 0], ["N", "8h", 0.1027, 0.695, 0]], "relaxed_in": "r²SCAN", "starting_structure": "a calculated one from the Alexandria database"}, "ground_state": {"method": "r²SCAN", "program": "dft", "energy_above_hull_meV_per_atom": 47, "magnetic_order": "none"}, "notes_on_the_results": {"notes": ["The free electrons' plasma energy is 4.16 eV (4.0 across c and 4.5 along c). The plasmon is given for light polarised along c, where the crystal conducts best. That polarisation's ε₁ first rises through zero at 1.07 eV, but with an ε₂ of 28 that is too damped to count as a plasmon. The lowest zero that is sharp, or has little loss, is the plasmon at 12.48 eV.", "Up to 8 eV, the mean ε₂ of the transitions between bands has a local peak of 9.1 at 5.5 eV. For light polarised along c, the ε₂ of the transitions between bands is already over 1 at 0.3 eV, the lowest energy that is looked at, so no onset is given. A clear window, in which it stays under 1 just above the plasmon, is looked for only where the plasmon lies under 5 eV.", "At 633 nm, depending on the polarisation, it reflects 66% across c and 62% along c, a contrast of 4 points.", "Between 0.5 and 5 eV, a small sphere of it in water absorbs with its most prominent peak at 3.45 eV, where its cross-section for each volume is 58 μm² per μm³ and ε is −1.8 + 5.2i for the polarisation that absorbs most. The sphere's plasmon needs ε₁ near −3.5 and a small ε₂.", "From 1.08 eV to 1.51 eV, ε₁ is negative for one polarisation and positive for another, and that is the widest of several such stretches. But to count as hyperbolic it has to be larger in size than ε₂ in both, and no such range is 0.05 eV wide. Within that stretch it comes nearest at 1.38 eV, where ε is −7.5 + 38i across c and 5.9 + 32i along c."]}, "run_times": {"this_property": ["r²SCAN single point with independent-particle optics (9 atoms, 640 k-points, 58 empty bands): 18 min on 4 vCPUs (AMD EPYC)."]}}